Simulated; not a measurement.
{"formula": "SeO2", "space_group": "P4_2/mbc", "property": "relaxed structure and formation energy", "method": {"name": "r²SCAN+rVV10", "program": "dft", "known_error": "On crystals of molecules or chains in our tests, it missed measured formation enthalpies by 0.07 eV per atom and volumes by 3% on average. Its competing phases and elements may have used one too. Put on one zero, their energies agreed within 0.13 meV per atom in nine of ten, but about one magnetic run in fifty ended in another state."}, "notes": ["A learned potential took the relaxation's first steps, and DFT finished it. No distortion of lower symmetry was looked for, except any that an order of spins or orbitals brings, so the crystal may be unstable against one.", "The hull is built from a list of measured and predicted phases of these elements, in the same method. Most of those were relaxed by a learned potential and then loosely by DFT, which in a few left the potential's cell as it was.", "A label such as O1 counts that element's sites, in the structure's order.", "The formation energy is relative to trigonal Se and O₂ molecules.", "The gap in r²SCAN+rVV10 is typically 20 to 30% too narrow, by our tests."], "structure": {"cell": {"a": 8.283, "c": 5.065}, "sites": [["Se", "8h", 0.1352, 0.207, 0], ["O", "8g", 0.3622, 0.8622, 0.25], ["O", "8h", 0.0586, 0.8278, 0]], "relaxed_in": "r²SCAN+rVV10", "before_relaxation": {"source": "a measured one from the Crystallography Open Database", "space_group": "P4_2/mbc", "cell": {"a": 8.362, "c": 5.061}, "sites": [["Se", "8h", 0.1337, 0.2102, 0], ["O", "8g", 0.362, 0.862, 0.25], ["O", "8h", 0.0571, 0.8249, 0]]}}, "values": {"formation_energy_eV_per_atom": -0.753, "energy_above_hull_meV_per_atom": 0, "cohesive_energy_eV_per_atom": 3.55, "band_gap_eV": 4.03, "gap_is_direct": false, "least_direct_gap_eV": 4.27, "density_g_per_cm3": 4.24, "volume_Å3_per_atom": 14.48, "magnetic_order": "none", "dimensions_of_bonding": 1, "is_polar": false, "nearest_neighbours_Å": {"Se–O": 1.63}, "neighbours": {"Se": "3 O (1 at 1.63 and 2 at 1.80 Å) [SeO₃ trigonal pyramid]", "O1": "2 Se at 1.80 Å (121° apart)", "O2": "1 Se at 1.63 Å"}, "lowest_mixture_of_other_formulas": [{"formula": "Se4O9", "space_group": "R-3", "share_of_atoms": 0.963, "formation_energy_eV_per_atom": -0.577, "structure_is_by_analogy": true}, {"formula": "Se", "share_of_atoms": 0.037}], "energy_above_that_mixture_meV_per_atom": -198}, "measured": ["Measured at 286 K: a = 8.362 Å and c = 5.061 Å (Ståhl et al., Zeitschrift für Kristallographie 202, 99, 1992; COD 9008418). The relaxed volume is 1.8% smaller. In the measured cell, the relaxed fractional coordinates put every atom within 0.03 Å of its measured place.", "The measured enthalpy of formation is −0.778 eV per atom, at room temperature, taken here to be of the form with space group P4_2/mbc (quoted by Friedrich et al., arXiv:1811.08952, 2018).", "A measured enthalpy of formation is usually for about 298 K, and from the elements in their standard states. It includes zero-point motion and the heat that the compound and its elements take up from 0 K, which a calculated formation energy leaves out.", "Measured: density 4.162 g/cm³ (selenolite).", "Measured: density 4.16 g/cm³ (selenolite, calculated from X-ray cell).", "Measured: density 4.161 g/cm³ (selenolite, tetragonal, 299 K, X-ray diffraction).", "Measured: formation enthalpy -225.4 kJ/mol (298 K).", "Measured: formation enthalpy -229 kJ/mol (298 K).", "Measured: formation enthalpy -56.33 kcal/mol, or -0.8142 eV/atom (298 K).", "Measured: volume 14.58 Å³/atom (139 K, diffraction).", "Measured: volume 14.75 Å³/atom (286 K, diffraction).", "Measured: volume 14.65 Å³/atom (173 K, diffraction)."], "notes_on_the_results": {"notes": ["Through its 3 O, Se shares corners with 2 Se (Se–O–Se 121°).", "The strongest bonds, judged by their lengths, form chains, and the shortest contact between those is Se–O at 2.73 Å.", "Another structure of this formula, one from the Materials Project in space group Pmc2_1, lies 4 meV per atom above the crystal, which counts as a tie, and its volume is about 4% smaller.", "The relaxed crystal is itself among the listed phases, one from the Materials Project, and the Materials Project or the COD lists a sample in its space group.", "No moments survive from a start with parallel spins.", "The band gap is indirect, from Z to M. The least direct gap lies at Z."]}, "run_times": {"relaxation_and_ground_state": ["r²SCAN+rVV10 single point (24 atoms, 24 k-points, spin-polarised): 12 s on 4 vCPUs (AMD EPYC 9R45).", "r²SCAN+rVV10 relaxation (24 atoms, 24 k-points, 10 steps): 58 s on 4 vCPUs (Intel Xeon Platinum 8259CL).", "r²SCAN+rVV10 relaxation (24 atoms, 128 k-points, 2 steps): 3 s on one H100 GPU.", "r²SCAN+rVV10 single point with band energies, 2 runs (24 atoms, 24 k-points): 9 s (bands at 38 k-points) and 16 s (bands at 18 k-points) on 16 vCPUs (Intel Xeon).", "Together these used 11 vCPU-minutes and 3 s of an H100."]}}